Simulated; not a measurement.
{"formula": "CaMn(BO3)2", "space_group": "R-3", "property": "phonon spectrum", "method": {"name": "harmonic phonons by finite displacements in r²SCAN+U", "program": "The DFT code for the forces and phonopy 4.13 for the interpolation, with our own scripts for the force constants and sums", "known_error": "In our tests of r²SCAN on magnetic insulators, mostly with a U, the highest optical frequency at Γ, without any longitudinal shift, was typically 1% from the measured one and at worst 35% (17 crystals), and the entropy, which lacks the spins' part, up to 22% too low (4)."}, "notes": ["The force constants are from frozen waves at 4 distinct wavevectors, on a superlattice that is at least 9 Å across.", "The LO–TO splitting is from Born charges and ε∞ found by perturbation theory with PBEsol+U, on the crystal as relaxed in PBEsol+U, with a U of 3.9 eV on Mn, so the longitudinal modes and the highest frequency are less sure than the rest.", "The optical frequencies at Γ are without the shift of the longitudinal modes.", "On a superlattice under 10 Å across the displacements may be off by 5% or more, since it has few of the long waves on which they rest.", "The sums over the modes are given whether or not the crystal survives to each temperature, and leave out anharmonicity, thermal expansion and the spins' part.", "An instability between the calculated wavevectors could be missed, as could a weak one to a uniform strain.", "The Debye temperature is that of a Debye spectrum with the same mean frequency, and can lie far from the usual one, which rests on the sound waves.", "The dispersion's lines are in the reciprocal axes of the conventional cell, and run from Γ up to the wave that doubles the primitive cell. A point with * is interpolated, which is least sure for the lowest branches, and can make a real mode imaginary. At ζ = 0 the longitudinal modes have their shift for that direction. On a superlattice under 10 Å across, a low mode with * can be off by half or more, as one was in our test of HfVGe.", "Wavevectors q are in the reciprocal axes of the conventional cell.", "The remaining notes are on the crystal's structure and ground state.", "In our tests on oxides, the gap in r²SCAN with a U missed measured ones by 0.5 eV on average, and was about as often too wide as too narrow.", "r²SCAN+U can choose the wrong magnetic order, or give one to a crystal that really has none."], "structure": {"cell": {"a": 4.718, "c": 15.636}, "sites": [["Ca", "3a", 0, 0, 0], ["Mn", "3b", 0, 0, 0.5], ["B", "6c", 0, 0, 0.2333], ["O", "18f", 0.0226, 0.4005, 0.9044]], "relaxed_in": "r²SCAN+U (U = 1.7 eV on Mn)", "starting_structure": "a calculated one from the Open Quantum Materials Database"}, "values": {"has_imaginary_modes": false, "highest_frequency_cm-1": 1355, "optical_frequencies_at_gamma_cm-1": [184, 184, 226, 228, 228, 291, 291, 309, 346, 418, 418, 445, 445, 446, 453, 640, 640, 648, 648, 721, 737, 956, 962, 1202, 1202, 1244, 1244], "highest_longitudinal_frequency_at_gamma_cm-1": 1340, "frequencies_at_zone_boundary_cm-1": {"q = (0, 0, 3/2)": [94, 94, 147, 147, 161, 230, 230, 260, 298, 307, 307, 333, 403, 403, 453, 453, 459, 480, 639, 639, 651, 651, 749, 773, 958, 964, 1207, 1207, 1238, 1238], "q = (0, 1/2, 1)": [115, 140, 171, 196, 205, 237, 238, 274, 299, 304, 332, 366, 371, 402, 412, 416, 431, 481, 619, 638, 651, 667, 720, 733, 955, 964, 1225, 1230, 1240, 1350], "q = (1/2, 0, 1/2)": [125, 146, 187, 196, 200, 217, 266, 281, 287, 306, 318, 352, 380, 402, 402, 423, 437, 473, 617, 644, 646, 679, 721, 726, 954, 962, 1224, 1239, 1242, 1351]}, "dispersion_cm-1": {"(ζ, 0, 0)": {"ζ = 0": [0, 0, 0, 184, 202, 226, 228, 228, 291, 291, 309, 346, 418, 418, 445, 446, 453, 522, 640, 640, 648, 658, 721, 737, 956, 962, 1202, 1244, 1244, 1340], "ζ = 3/4*": [104, 122, 157, 179, 196, 220, 245, 254, 284, 308, 324, 347, 392, 403, 431, 436, 456, 478, 632, 636, 652, 658, 731, 742, 954, 958, 1221, 1232, 1253, 1303], "ζ = 3/2": [115, 140, 171, 196, 205, 237, 238, 274, 299, 304, 332, 366, 371, 402, 412, 416, 431, 481, 619, 638, 651, 667, 720, 733, 955, 964, 1225, 1230, 1240, 1350]}, "(ζ, ζ, 0)": {"ζ = 0": [0, 0, 0, 184, 202, 226, 228, 228, 291, 291, 309, 346, 418, 418, 445, 446, 453, 522, 640, 640, 648, 658, 721, 737, 956, 962, 1202, 1244, 1244, 1340], "ζ = 1/3*": [139, 160, 181, 190, 214, 227, 280, 285, 294, 301, 311, 322, 384, 388, 414, 429, 443, 449, 635, 645, 651, 656, 724, 724, 957, 958, 1219, 1248, 1263, 1329], "ζ = 1/2": [115, 140, 171, 196, 205, 237, 238, 274, 299, 304, 332, 366, 371, 402, 412, 416, 431, 481, 619, 638, 651, 667, 720, 733, 955, 964, 1225, 1230, 1240, 1350]}, "(0, 0, ζ)": {"ζ = 0": [0, 0, 0, 184, 184, 228, 228, 283, 291, 291, 309, 358, 418, 418, 445, 445, 446, 486, 640, 640, 648, 648, 737, 772, 956, 965, 1202, 1202, 1244, 1244], "ζ = 3/4*": [59, 59, 102, 168, 168, 228, 228, 279, 299, 299, 304, 342, 410, 410, 450, 450, 453, 483, 639, 639, 650, 650, 743, 772, 957, 964, 1204, 1204, 1242, 1242], "ζ = 3/2": [94, 94, 147, 147, 161, 230, 230, 260, 298, 307, 307, 333, 403, 403, 453, 453, 459, 480, 639, 639, 651, 651, 749, 773, 958, 964, 1207, 1207, 1238, 1238]}}, "density_of_states": {"bin_width_cm-1": 100, "percent_of_modes": [1, 13, 16, 15, 15, 0, 13, 7, 0, 7, 0, 0, 10, 3]}, "mean_frequency_cm-1": 545, "mean_frequency_by_element_cm-1": {"Ca": 208, "Mn": 348, "B": 883, "O": 521}, "debye_temperature_of_the_mean_frequency_K": 1045, "widest_gap_cm-1": 237, "branch_groups": [{"branches": 18, "range_cm-1": [0, 522], "kinetic_energy_percent": {"O": 60, "Ca": 17, "Mn": 15}}, {"branches": 4, "range_cm-1": [617, 679], "kinetic_energy_percent": {"O": 88}}, {"branches": 2, "range_cm-1": [718, 773], "kinetic_energy_percent": {"B": 64, "O": 34}}, {"branches": 2, "range_cm-1": [953, 965], "kinetic_energy_percent": {"O": 99}}, {"branches": 4, "range_cm-1": [1202, 1355], "kinetic_energy_percent": {"B": 73, "O": 27}}], "zero_point_energy_meV_per_atom": 101.3, "vibrational_free_energy_meV_per_atom": {"50 K": 101, "100 K": 101, "200 K": 95, "298 K": 85, "600 K": 22, "1000 K": -111}, "vibrational_entropy_J_per_K_mol_atoms": {"50 K": 0.4, "100 K": 2.3, "200 K": 7.8, "298 K": 13.2, "600 K": 26.0, "1000 K": 37.4}, "isochoric_heat_capacity_J_per_K_mol_atoms": {"50 K": 1.2, "100 K": 4.9, "200 K": 11.3, "298 K": 15.3, "600 K": 21.0, "1000 K": 23.3}, "isochoric_specific_heat_at_298_K_J_per_g_K": 0.721, "mean_on_site_force_constant_N_per_m": {"Ca": 120, "Mn": 482, "B": 595, "O": 341}, "rms_displacement_along_one_axis_at_298_K_Å": {"Ca": 0.08, "Mn": 0.057, "B": 0.068, "O": 0.077}, "rms_displacement_along_one_axis_at_0_K_Å": {"Ca": 0.048, "Mn": 0.035, "B": 0.051, "O": 0.054}, "rms_displacement_by_axis_at_298_K_Å": {"Ca": {"c": 0.073, "perpendicular to c": 0.083}, "Mn": {"c": 0.065, "perpendicular to c": 0.053}, "B": {"c": 0.077, "perpendicular to c": 0.064}, "O": {"c": 0.09, "perpendicular to c": 0.07}}}, "ground_state": {"method": "r²SCAN+U", "program": "dft", "energy_above_hull_meV_per_atom": 11, "magnetic_order": "antiferromagnetic"}, "notes_on_the_results": {"notes": ["The zone's boundary is listed only where a wave doubles the cell. The softest mode there has 55% of its kinetic energy on O, 33% on Mn and 12% on B, and moves the atoms mostly perpendicular to c.", "The forces are those of its calculated antiferromagnetic order at 0 K."]}, "run_times": {"this_property": ["r²SCAN+U single point, 52 runs (spin-polarised): from 7 s (20 atoms, 100 k-points) to 28 s (40 atoms, 50 k-points) on 16 vCPUs, summing to 16 min.", "PBEsol+U single point (20 atoms, 50 k-points, spin-polarised): 8 s on 4 vCPUs (AMD EPYC).", "PBEsol+U single point (20 atoms, 242 k-points, spin-polarised): 7 s on 16 vCPUs (AMD EPYC).", "PBEsol+U relaxation (20 atoms, 50 k-points, spin-polarised, 5 steps): 8 s on 16 vCPUs (AMD EPYC).", "PBEsol+U single point with band energies, 3 runs (20 atoms, 242 k-points, spin-polarised): from 10 s (bands at 70 k-points) to 11 s (bands at 30 k-points) on 16 vCPUs (AMD EPYC), summing to 31 s.", "PBEsol+U DFPT permittivity and Born charges with their ground state (20 atoms, 98 k-points, further k-points of its own for the field's response, spin-polarised): 25 s on 16 vCPUs (AMD EPYC).", "phonopy, phonon spectrum and thermal properties from given force constants (10 atoms): 7 s on 4 vCPUs (AMD EPYC).", "phonopy, phonon density of states from given force constants (10 atoms): 5 s on 4 vCPUs (AMD EPYC).", "phonopy, phonon dispersion from given force constants (10 atoms): 2 s on 4 vCPUs (AMD EPYC).", "Together these used 4.7 vCPU-hours."]}}